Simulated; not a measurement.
{"formula": "Sc2Pt", "space_group": "Pnma", "property": "optical response and colour of a metal", "method": {"name": "r²SCAN", "program": "dft", "known_error": "In our tests on 21 metals, its reflectance near 633 nm missed the measured one by 4 percentage points in the median, but by 19 to 28 in copper, TiN and AuAl₂, and in an earlier test by 38 in VN."}, "notes": ["The spectrum is that of independent particles, without local fields or spin–orbit coupling. The free electrons' damping isn't calculated, but taken as 0.1 eV. The transitions between bands are smeared by 0.1 eV, and their lifetimes, which would smooth peaks and dips, are left out.", "A reflectance is a flat surface's at normal incidence, and the colour is that of its mirror reflection in daylight. They and ε are means over polarisations. The film is free-standing and has that mean ε, and the sunlight is AM1.5G. The sphere is far smaller than the wavelength, and a value for a range is a mean over photon energy. The dip is the lowest clear local minimum from 390 to 750 nm, and its place is only rough.", "The lowest plasmon is taken as the first energy at which ε₁ rises through zero with an ε₂ under 2, or under 5 if that zero is sharp. The strongest peak of energy loss can lie far higher. Over 8 eV ε₁ often grazes zero, so the plasmon can be many eV wide, and another zero could have counted. Its energy hasn't been tested against measurement."], "caution": "The crystal's structure or ground state is in some doubt; see the notes after the results.", "structure": {"cell": {"a": 6.608, "b": 4.494, "c": 8.22}, "sites": [["Sc", "4c", 0.0123, 0.25, 0.1725], ["Sc", "4c", 0.1475, 0.25, 0.5776], ["Pt", "4c", 0.2413, 0.25, 0.9032]], "relaxed_in": "r²SCAN", "starting_structure": "a measured one from the Crystallography Open Database"}, "values": {"unscreened_plasma_energy_of_free_electrons_eV": 2.19, "least_unscreened_plasma_energy_over_polarisations_eV": 1.64, "polarisation_of_plasmon_and_onset": "along b", "lowest_plasmon_eV": 13.26, "interband_onset_eV": null, "reflectance_percent": {"450 nm": 38, "550 nm": 49, "633 nm": 53, "650 nm": 53}, "permittivity_at_633_nm": {"ε1": -0.21, "ε2": 19}, "dip_in_reflectance": {"wavelength_nm": 390, "reflectance_percent": 36}, "interband_ε2": {"0.5 eV": 69, "0.75 eV": 35, "1 eV": 21, "1.25 eV": 17, "1.5 eV": 19, "2 eV": 18, "3 eV": 9.2, "5 eV": 10}, "plasmonic_quality_−ε1/ε2_at_633_nm": 0.01, "colour_CIELAB": {"L*": 75, "a*": 1, "b*": 12, "C*": 12}, "sunlight_absorbed_by_an_opaque_piece_percent": 49, "daylight_through_a_10_nm_film_percent": 31, "width_of_hyperbolic_range_eV": 0.0, "absorption_of_a_small_sphere_in_water_um2_per_um3": {"400 to 700 nm": 19, "700 to 1350 nm": 6.4}, "mean_interband_ε2_from_800_to_2500_nm": 28}, "ground_state": {"method": "r²SCAN", "program": "dft", "energy_above_hull_meV_per_atom": 0, "magnetic_order": "none"}, "notes_on_the_results": {"notes": ["The free electrons' plasma energy is 2.19 eV (1.6 along a, 2.6 along b and 2.3 along c). The plasmon is given for light polarised along b, where the crystal conducts best. That polarisation's ε₁ first rises through zero at 1.12 eV, but with an ε₂ of 15 that is too damped to count as a plasmon. The lowest zero that is sharp, or has little loss, is the plasmon at 13.26 eV.", "Up to 8 eV, the mean ε₂ of the transitions between bands has a local peak of 12 at 3.9 eV. For light polarised along b, the ε₂ of the transitions between bands is already over 1 at 0.3 eV, the lowest energy that is looked at, so no onset is given. A clear window, in which it stays under 1 just above the plasmon, is looked for only where the plasmon lies under 5 eV.", "At 633 nm, by axis, ε is 0.14 + 21i along a, −1.8 + 17i along b and 1.0 + 19i along c. Depending on the polarisation, it reflects 55% along a, 53% along b and 52% along c, a contrast of 3 points.", "The absorption of a small sphere of it in water has no strong, clear peak between 0.5 and 5 eV, but rises to 47 μm² per μm³ by 5 eV. The sphere's plasmon needs ε₁ near −3.5 and a small ε₂.", "From 2.40 eV to 2.95 eV, ε₁ is negative for one polarisation and positive for another, and that is the widest of several such stretches. But to count as hyperbolic it has to be larger in size than ε₂ in both, and no such range is 0.05 eV wide. Within that stretch it comes nearest at 2.80 eV, where ε is −0.85 + 11i along a, 3.4 + 7.3i along b and 3.3 + 10i along c.", "The remaining notes are on the crystal's structure and ground state.", "Learned potentials relaxed some other structures of this formula and put them higher, and DFT didn't calculate them, so one may still be lower."]}, "run_times": {"this_property": ["r²SCAN single point with independent-particle optics (12 atoms, 240 k-points, 130 empty bands): 51 min on 4 vCPUs (AMD EPYC)."]}}